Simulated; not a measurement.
{"property": "adsorption energy", "adsorbate": "SiH2Cl2", "adsorbate_name": "dichlorosilane", "adsorbate_formula": "H2Cl2Si", "surface": "bare cubic TaN(100), distorted", "series": ["Adsorption of the chlorosilanes on bare cubic TaN(100), distorted, changing the number of Cl", "Adsorption of the disubstituted silanes, SiH2X2, on bare cubic TaN(100), distorted, changing the group X", "Adsorption of SiH2Cl2 on the bare (100) faces of cubic nitrides and carbides, changing the compound"], "definition": "The energy of the slab with one adsorbate, less those of the relaxed clean slab and the free adsorbate, so that a negative one means binding. It has no zero-point, thermal or spin–orbit term.", "method": "Plane-wave PAW DFT, with a dipole correction and Gaussian smearing of 0.2 eV, extrapolated to none. r²SCAN+rVV10 relaxed the slabs at a cutoff of 570 eV with a Γ-centred 3×3 mesh. rev-vdW-DF2 and vdW-DF2 each relaxed the lowest structure and its references again, with no search of its own (so a looser form may be lower in it) and with the slab scaled to its own lattice, at 510 eV (570 for vdW-DF2). The free adsorbate is in a box, at Γ with 0.01 eV of smearing. The DFT code's cutoffs are the middle of a smooth edge, and its single points have its search for lower electronic states. The slab's runs have no spin.", "slab": "The slab was cut from the bulk crystal, with 3 atomic layers. The lowest is held at the bulk's places. The best arrangements from annealing with the learned potential PET-MAD-S were at most 0.01 eV lower in DFT. Its cell has 48 Ta and 48 N, and one adsorbate on one side, which is 0.65 per nm².", "search": "The learned potential PET-MAD with D3 and another learned potential proposed poses from 208 starts and 48 further moves. DFT took a few steps in 12 trials, and went on to relax 5. The search was for the whole molecule, and didn't look for its reactions, whose products may lie much lower. Starts were put in contact, so a barrier may lie between the gas and a structure here.", "known_errors": "Against 5 measured energies of small molecules on RuO₂, IrO₂ and TiN, r²SCAN+rVV10 failed our check. It missed them by 0.47 eV on average (41% of their mean), mostly binding too strongly. The other methods' errors in the energies were 31% in rev-vdW-DF2, 17% in vdW-DF2 and 36% in RPBE. None of those adsorbates had Cl or Si. Against the RPA on its own structures, on Cu, Ru, Mo and TiN, r²SCAN+rVV10 bound molecules more strongly by 0.42 eV on average (44%, in 38 cases), and atoms and radicals by 0.45 eV (12%, in 17). rev-vdW-DF2 did so by 21% and 13%. In 70 random cases, two searches that were at least as thorough as this one differed by over 0.05 eV in five (by up to 1.2 eV, or about 50%), and in a sixth only one of them found a minimum with the molecule whole. So a lower structure is missed in a few per cent or more. In 25 cases, 1.3 to 2 times the area moved the energy by 0.02 eV on average (1%), and 0.19 at most. On ten metallic faces two more held layers moved CO's and O's energies by 0.06 eV on average (2%), and by 0.13 at most. ", "notes": ["Real cubic TaN has vacancies. This perfect, thin slab distorts, which lifts one top N in four and lowers the energy by about 0.17 eV for each top Ta. That pattern is this cell's, not a measured one, and an adsorbate can change it.", "The energies here count from a higher, metastable form."], "adsorption_energy_eV": {"r²SCAN+rVV10": -2.57, "rev-vdW-DF2": -2.22, "vdW-DF2": -1.91}, "agreement": "The 3 functionals agree on the sign. They span 0.66 eV, or 26% of r²SCAN+rVV10's value.", "lower_product_from_another_start": {"about": "So in r²SCAN+rVV10 the whole adsorbate is at best metastable. The barrier to this wasn't calculated and may be high, and other products may lie lower.", "binding": "It is split into ClH2Si (bonded to the surface's Ta) and Cl (bonded to the surface's Ta). Within the adsorbate 1 Si–Cl bond opened.", "energy_from_the_same_zero_eV": {"r²SCAN+rVV10": -3.13, "rev-vdW-DF2": -2.87, "vdW-DF2": -2.6}}, "log10_of_the_desorption_rate_per_s": {"about": "Only an estimate, which takes the binding energy for the barrier. Its prefactor of 1e16 per second is assumed, and could be off by two or three powers of ten. Each 0.1 eV of error in the energy is about another, and r²SCAN+rVV10 mostly binds too strongly, so the true rate is probably higher, and may lie outside the range. A reaction may come first.", "150 °C": {"r²SCAN+rVV10": -15, "range_over_the_functionals": [-15, -7]}, "300 °C": {"r²SCAN+rVV10": -7, "range_over_the_functionals": [-7, -1]}}, "in_r²SCAN+rVV10": {"geometry": {"about": "A bond here is a distance within 0.4 Å of the sum of two covalent radii, or 0.3 Å with H.", "binding": "2 of its Cl are each bonded to 1 Ta of the surface; its Si is bonded to 1 N of the surface.", "bonds_to_the_surface": {"adsorbate Cl (which had bonds to 1 Si) to surface Ta (which had 5 N among its neighbours)": {"ang": [2.56, 2.57], "bond_index_ICOBI": [0.43, 0.42]}, "adsorbate Si (which had bonds to 2 Cl and 2 H) to surface N (which had bonds to 5 Ta)": {"ang": [1.75], "bond_index_ICOBI": [0.84]}}, "height_of_its_lowest_Cl_over_the_outermost_N_ang": 1.88, "its_most_changed_bonds_free_and_adsorbed_ang": {"Si–Cl": [[2.04, 2.366], [2.04, 2.364]], "Si–H": [[1.473, 1.475], [1.473, 1.475]]}, "largest_move_in_the_slab_but_for_H_ang": {"N": 0.33}, "shortest_distance_to_its_periodic_images_ang": 9.52}, "parts_of_the_energy_eV": {"straining_the_slab": 0.47, "straining_the_adsorbate": 2.82, "joining_the_two_in_those_shapes": -5.86}, "rVV10's_term_within_the_whole_eV": -0.44, "bader_charges_e": {"net_on_the_adsorbate's_atoms": 0.04, "at_its_closest_bonds_before_and_after": {"adsorbate Cl (which had bonds to 1 Si)": [-0.78, -0.73], "surface Ta (which had 5 N among its neighbours)": [1.81, 1.82], "adsorbate Si (which had bonds to 2 Cl and 2 H)": [2.91, 2.87], "surface N (which had bonds to 5 Ta)": [-1.67, -1.96]}}, "dipole_of_the_free_adsorbate_debye": 1.12, "work_function_clean_and_covered_eV": [3.35, 3.57], "d_band_centre_of_the_clean_site_from_the_fermi_level_eV": {"Ta": 0.54}, "vibrations": {"about": "Harmonic and unscaled. The slab is fixed but for atoms bonded to the adsorbate (unless 6.5 or more times as heavy as their partner), so some modes are partly the slab's. The zero-point change is with all of it fixed. The adsorbed list has only modes with over 12% of their kinetic energy on the adsorbate, so it may lack the Si–N stretching against the surface, in which mostly the slab's lighter atom moves. Modes against the surface are rough, and those under 100 cm⁻¹ aren't listed.", "free_per_cm": [2277, 2264, 956, 874, 713, 596, 584, 522, 186], "adsorbed_per_cm": [2255, 2223, 870, 862, 826, 809, 605, 298, 295, 278, 241, 216, 178, 149, 148, 143, 139, 133, 130, 125], "change_of_zero_point_energy_on_adsorption_eV": 0.02}, "other_relaxed_structures": [{"binding": "2 of its Cl are each bonded to 1 Ta of the surface; its Si is bonded to 1 N of the surface; 1 of its H is bonded to 1 Ta of the surface.", "closest_bonds": ["adsorbate Cl (which had bonds to 1 Si) to surface Ta (which had 5 N among its neighbours), 2.51 Å", "adsorbate Si (which had bonds to 2 Cl and 2 H) to surface N (which had bonds to 5 Ta), 1.72 Å"], "energy_from_the_same_zero_eV": -2.13}], "structure": {"about": "In Å, from the slab's nearest atom, with z along the outward normal.", "cell_ang": [[12.409, 0.0, 0.0], [0.0, 12.409, 0.0], [0.0, 0.0, 26.0]], "adsorbate": ["Si -0.01 -0.01 1.75", "H 0.84 0.91 2.53", "H -0.90 -0.95 2.45", "Cl 1.72 -1.61 1.65", "Cl -1.73 1.62 1.63"], "nearest_atoms_of_the_slab": ["N 0.00 0.00 0.00", "Ta -1.46 1.46 -0.92", "Ta 1.44 -1.47 -0.90", "N -3.10 3.08 -0.93", "N 3.10 -3.13 -0.92", "N 0.04 3.10 -0.71", "N 0.00 -3.14 -0.74", "N 3.11 -0.01 -0.91", "N -3.16 -0.04 -0.88", "Ta 1.42 1.43 -1.00", "Ta -1.43 -1.47 -1.01"]}}, "as_the_other_functionals_relaxed_it": {"rev-vdW-DF2": {"lattice_longer_by_percent": 0.4, "bond_from_its_Cl_to_Ta_ang": 2.56}, "vdW-DF2": {"lattice_longer_by_percent": 2.9, "bond_from_its_Cl_to_Ta_ang": 2.58, "note": "Relaxed again without the adsorbate, its slab ended 0.05 eV below its first form in this functional, and its energies count from that lower one."}}, "orbital_levels_from_the_vacuum_eV": {"about": "An empty level within 1.2 eV of the vacuum is left out.", "r²SCAN+rVV10": {"free_adsorbate": {"highest_filled": -8.08}}}, "runs_below": "They are those on the slab with its adsorbate, and any that ran out of memory. The references' had like inputs, and are left out with their warnings. The first steps were stopped after six on purpose, which the DFT code can call a failure.", "run_times": ["run in the DFT code that needed more memory, 20 runs: 126 to 577 s each on 8 vCPUs (AMD EPYC).", "relaxations with a learned potential, and not DFT (101 atoms): 32 s on one shared H100.", "search for poses with the learned potential PET-MAD-S 1.6.0 and D3 (101 atoms): 798 s on 16 vCPUs (AMD EPYC).", "r²SCAN+rVV10 first steps from several poses in the DFT code, 4 runs (101 atoms): 767 to 2,396 s each on 16 vCPUs (AMD EPYC).", "r²SCAN+rVV10 relaxation, 5 runs (101 atoms): 453 to 1,237 s each on 16 vCPUs (AMD EPYC).", "r²SCAN+rVV10 forces at displaced structures, for vibrations, in the DFT code (101 atoms): 8,362 s on 16 vCPUs (AMD EPYC).", "r²SCAN+rVV10 single point, 3 runs (101 atoms): 388 to 850 s each on 16 vCPUs (AMD EPYC, Intel Xeon).", "rev-vdW-DF2 relaxation, 2 runs (101 atoms): 626 to 848 s each on 16 vCPUs (AMD EPYC).", "rev-vdW-DF2 single point, 2 runs (101 atoms): 102 to 148 s each on 16 vCPUs (AMD EPYC).", "vdW-DF2 relaxation, 2 runs (101 atoms): 836 to 854 s each on 16 vCPUs (AMD EPYC, Intel Xeon).", "vdW-DF2 single point, 2 runs (101 atoms): 209 to 210 s each on 16 vCPUs (AMD EPYC)."]}